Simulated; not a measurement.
{"formula": "MnN2F2", "space_group": "C2/m", "property": "electric field gradients and quadrupole couplings", "method": {"name": "r²SCAN+rVV10", "program": "dft", "known_error": "In our tests on 74 crystals, none a known magnet or with a U, 83 quadrupole couplings lay typically 10% from the measured ones, but small ones can be far off, and in four salts with nearly degenerate d orbitals Fe's Mössbauer splittings were mostly 1.6 to 3 times too large."}, "notes": ["The gradients are for atoms at rest. Vzz is the tensor's principal value of largest size. A coupling is the size of eQVzz/h, for the isotope's tabulated quadrupole moment Q (Stone, IAEA, INDC(NDS)-0833, 2021).", "The gradients are those of the magnetic state, whose order, uneven filling of the orbitals or slight distortion can give a site a gradient or an asymmetry that the structure's symmetry forbids. Where it makes a site's atoms differ, the largest is given. An NQR line leaves out the hyperfine field of that order, which would split it.", "The remaining notes are on the crystal's structure and ground state.", "Without a U, the gap in r²SCAN+rVV10 of a compound with moments on an open d shell can be several times too narrow.", "r²SCAN+rVV10 can choose the wrong magnetic order, or give one to a crystal that really has none."], "caution": "The crystal's structure or ground state is in some doubt; see the notes after the results.", "structure": {"cell": {"a": 5.784, "b": 3.336, "c": 7.535, "beta": 93.8}, "sites": [["Mn", "2a", 0, 0, 0], ["N", "4i", 0.0194, 0, 0.43], ["F", "4i", 0.3229, 0, 0.8776]], "relaxed_in": "r²SCAN+rVV10", "starting_structure": "a calculated one from the Alexandria database"}, "values": {"sites": {"Mn": {"Vzz_1e21_V_per_m2": 5.39, "asymmetry": 0.01, "Vzz_axis": "along c", "isotope": "55Mn", "quadrupole_coupling_size_MHz": 43.0, "highest_NQR_line_MHz": 12.9}, "N": {"Vzz_1e21_V_per_m2": -11.4, "asymmetry": 0.01, "isotope": "14N", "quadrupole_coupling_size_MHz": 5.65, "highest_NQR_line_MHz": 4.25}, "F": {"Vzz_1e21_V_per_m2": -3.64, "asymmetry": 0.01}}}, "ground_state": {"method": "r²SCAN+rVV10", "program": "dft", "energy_above_hull_meV_per_atom": 70, "magnetic_order": "ferromagnetic", "kind_of_order_is_decided_in_this_method": false}, "notes_on_the_results": {"notes": ["By Löwdin's projections, Mn's d orbitals hold 5.21 electrons, and dxy + dx²−y² − (dxz + dyz)/2 − dz² is +0.04, with z along the axis of Vzz. These counts move charge from anions to cations, so they compare only between sites with like neighbours, and to about 0.03 electron. A positive imbalance makes Vzz more positive, but uneven p orbitals, which aren't counted, often outweigh it.", "The remaining notes are on the crystal's structure and ground state.", "The magnetic order is undecided, since the lowest states are too close to rank with confidence."]}, "run_times": {"this_property": ["r²SCAN+rVV10 single point with electric field gradients (5 atoms, 484 k-points, spin-polarised): 38 s on 4 vCPUs (AMD EPYC).", "r²SCAN+rVV10 single point (5 atoms, 484 k-points, spin-polarised): 42 s on 4 vCPUs (AMD EPYC).", "Together these used 5.3 vCPU-minutes."]}}